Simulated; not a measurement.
{"formula": "GeSe2", "space_group": "Fdd2", "property": "point defect", "of": {"defect": "Al on Ge's site", "site": ["Ge", "8a", 0, 0, 0]}, "method": {"name": "HSE06 supercell at one k-point, with the atoms held where r²SCAN+rVV10 left them after a search in PBEsol, and corrected for its size", "program": "VASP 6.6.1, with our DFT code for the band gap and the permittivities, and pydefect 0.10.1 for the correction", "known_error": "Only two deep acceptors' levels were checked, which were 0.06 and 0.13 eV deeper than measured; it binds localised holes less deeply than our study in r²SCAN, by up to 2 eV in the widest gaps."}, "notes": ["Only the nearest neighbours are listed, so longer bonds may be left out.", "The remaining notes are on the crystal's structure and ground state.", "The gap in r²SCAN+rVV10 is typically 20 to 30% too narrow, by our tests."], "caution": "Some of these results are doubtful; see the notes after them.", "structure": {"cell": {"a": 12.382, "b": 23.671, "c": 7.163}, "sites": [["Ge", "8a", 0, 0, 0], ["Ge", "16b", 0.1235, 0.1383, -0.0163], ["Se", "16b", 0.0484, 0.0746, 0.2051], ["Se", "16b", 0.0579, 0.1288, 0.6748], ["Se", "16b", 0.0866, 0.2306, 0.0891]], "relaxed_in": "r²SCAN+rVV10", "starting_structure": "a calculated one from the Materials Project"}, "values": {"host_band_gap_eV": 2.48, "stable_charges": [0, -1], "further_charges_may_be_stable": true, "transition_levels": [{"charges": "0/-1", "above_valence_band_eV": 0.54, "below_conduction_band_eV": 1.94}]}, "ground_state": {"method": "r²SCAN+rVV10", "program": "our DFT code", "energy_above_hull_meV_per_atom": 11, "magnetic_order": "none"}, "notes_on_the_results": {"notes": ["Charges from +1 to −1 were calculated, in a supercell of 54 atoms whose images lie 12.4 Å apart. There, at one mean-value k-point, away from Γ, VASP relaxed eight defect structures with PBEsol, and then, with r²SCAN+rVV10, the best at each charge that the defect held. A relaxation stops, often at its first step in the second functional, once it is predicted to gain under 4 meV more in the first or 8 meV in the second, and that gain is counted. One that runs out of steps may have up to 50 meV left. The size correction (after Kumagai and Oba) uses a static permittivity of 6.5 to 9.6 by axis. Of two sites it is on the one that is lowest at a charge of −1, by 0.03 eV in PBEsol. Its other charges were started only there, and on another site its levels may differ.", "VASP then ran HSE06 on three of the defect's structures and on the perfect cell, with the atoms held. Those are the states that were stable in r²SCAN or might become so, and the hybrid hasn't tested any other charge. The valence-band top is the perfect cell's highest level, moved by r²SCAN's step from its k-point to the true top, and the gap of 2.5 eV is HSE06's by our DFT code.", "As the Fermi level rises through the gap, the defect's charge goes from 0 to −1. (0/−1) lies 0.54 eV above the valence-band top and 1.94 eV below the conduction-band bottom. No positive state was found to be stable in the gap (but no starting structure put a second hole into the first one's distortion).", "Counting from the valence-band top, the study from r²SCAN+rVV10's energies, in the same gap, has (0/−1) at 0.76 eV. That study's energy at a charge of 0 isn't plain r²SCAN's, whose self-interaction tends to spread a carrier. The trapped hole's energy is taken from its orbital, as calculated in the same structure without that carrier.", "At a charge of −1, it has 4 Se at 2.39 Å, where Ge had 4 Se at 2.37 Å. At a charge of 0, with one unpaired electron and 54% of the atoms' spin on one Se, it has 4 Se at 2.36 to 2.46 Å, where Ge had 4 Se at 2.37 Å.", "With self-interaction taken out, the study in r²SCAN traps a hole 0.76 eV from the valence-band top, at a charge of 0. Methods can differ by half an eV or more on such a carrier, even on one structure.", "HSE06 often makes so wide a gap too narrow, by a few tenths of an eV or, in the widest, by over 2 eV, so levels may lie further from one edge or both than is given, and one just inside the true gap may be missed.", "The remaining notes are on the crystal's structure and ground state.", "The crystal lies 11 meV per atom above another structure of this formula, one from the Materials Project in space group I-42d."]}, "run_times": {"this_property": ["Our DFT code, r²SCAN single point, 2 runs (18 atoms): 23 s (21 k-points) and 60 s (81 k-points) on 4 vCPUs (Intel Xeon 6975P-C).", "Our DFT code, r²SCAN single point with band energies, 5 runs (18 atoms): from 23 s (21 k-points, bands at 10 k-points) to 1.7 min (63 k-points, bands at 4 k-points) on 4 vCPUs, summing to 4.9 min.", "Our DFT code, HSE06 single point with band energies (18 atoms, 21 k-points, bands at 3 k-points): 3.7 min on 16 vCPUs (AMD EPYC).", "Our DFT code, r²SCAN DFPT Γ-point phonons, permittivity and Born charges with their ground state (18 atoms, 32 k-points, further k-points of its own for the field's response): 9.2 min on 4 vCPUs (AMD EPYC).", "pydefect, finite-size charge corrections, 16 runs: 2 to 3 s each on 4 vCPUs, summing to 33 s.", "Its runs, timed or not, include those on the perfect crystal, and the semilocal search for the defect's structures."]}}